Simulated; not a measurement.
{"formula": "PdF2", "space_group": "P2_1/c", "property": "electric field gradients and quadrupole couplings", "method": {"name": "r²SCAN+rVV10", "program": "dft", "known_error": "In our tests on 74 crystals, 83 quadrupole couplings of various elements lay typically 10% from the measured ones, and within 25% four times in five, though small ones can be far off."}, "notes": ["The gradients are for atoms at rest. Vzz is the tensor's principal value of largest size."], "caution": "Some of these results are doubtful; see the notes after them.", "structure": {"cell": {"a": 4.105, "b": 4.184, "c": 5.414, "beta": 115.95}, "sites": [["Pd", "2a", 0, 0, 0], ["F", "4e", 0.2444, 0.1664, 0.7803]], "relaxed_in": "r²SCAN+rVV10", "starting_structure": "a calculated one from the Alexandria database"}, "values": {"sites": {"Pd": {"Vzz_1e21_V_per_m2": null}, "F": {"Vzz_1e21_V_per_m2": -14.0, "asymmetry": 0.98}}}, "ground_state": {"method": "r²SCAN+rVV10", "program": "dft", "energy_above_hull_meV_per_atom": 77, "magnetic_order": "none"}, "notes_on_the_results": {"notes": ["In 10²¹ V/m², Vzz comes out as −32.4 (asymmetry 0.05) at Pd. That isn't given as a value, since it's what is left of large parts that cancel, on which our codes have disagreed.", "By Löwdin's projections, F's p orbital along the axis of Vzz holds 1.98 electrons, and the two across it 1.79 each on average. These counts move charge from anions to cations, so they compare only between sites with like neighbours, and to about 0.03 electron. In our tests an imbalance of under 0.2 electron followed the gradient poorly.", "Where the asymmetry is near 1, Vzz's sign and axis say little.", "The remaining notes are on the crystal's structure and ground state.", "The crystal lies 77 meV per atom above another structure of this formula, a measured one (COD 1008246) in space group Pa-3.", "Another structure of this formula, a measured one (COD 2310524) in space group P4_2/mnm, lies 59 meV per atom below the crystal.", "In our tests on compounds of Rh, Ir, Pd, Pt or Au with oxygen or a halogen, so narrow a gap in r²SCAN+rVV10 was typically 45 to 65% narrower than HSE06's, which may itself be too wide."]}, "run_times": {"this_property": ["r²SCAN+rVV10 single point with electric field gradients (6 atoms, 420 k-points): 9 s on 4 vCPUs (AMD EPYC).", "r²SCAN+rVV10 single point (6 atoms, 420 k-points): 14 s on 4 vCPUs (AMD EPYC).", "Together these used 92 vCPU-seconds."]}}